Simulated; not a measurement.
{"step": "CH2NH2* → CH2NH* + H*", "face": "C54-TiSi₂(131)", "about": "Part of a network of reactions for the thermal atomic layer deposition of TiSi2 on itself. The slab was cut from the crystal at rev-vdW-DF2's lattice (a = 4.805, b = 8.267, c = 8.541 Å), and is 7.5 Å thick, with its lowest 50% of atoms held and Si and Ti outermost. In rev-vdW-DF2 its surface energy is 10% above that of the lowest face that was tried, (111), at chemical potentials midway between those of the film's equilibria with its two neighbouring solids. In rev-vdW-DF2's tests of this slab with Cl, CO and an adatom, a finer k-mesh than the energies' moved an energy of adsorption by up to 0.01 eV (0.8%), a wider cell (where the site was the same) by 0.008 eV (0.5%), and more held layers by 0.01 eV (0.7%), where the percentages are of those energies' mean size. By rev-vdW-DF2's static energies this ending would take up more Si even at the film's Si-poor limit, so a lone fragment here binds to a face that would probably be partly covered. The film is taken to be this form of the crystal, though it may grow in another, or be amorphous.", "method": "Plane-wave PAW DFT in our DFT code. rev-vdW-DF2 made the structures and vibrations, from starts that learned potentials proposed, and r²SCAN+rVV10, optB88-vdW and RPBE are single points on those structures. optB88-vdW is close kin to rev-vdW-DF2, so their agreement shows little, and RPBE has no dispersion, so it binds large fragments too weakly. A star marks what is adsorbed. Each fragment is alone in its cell on a clean face, where a film that grows is crowded and rough. Energies are electronic, with no zero-point energy unless they say so. The slab is Ti24Si48, with its lowest 36 atoms held, in a cell of 1.11 nm² by 22.5 Å, with a dipole correction. Its k-mesh is 2×2 shifted for structures and 3×3 shifted for energies, which are extrapolated from a Gaussian smearing of 0.2 eV. Each energy had a search for lower electronic states. rev-vdW-DF2's also tested for a magnet, and the other methods have spin only where it found one. Wavenumbers are with the slab held still, so by the reduced mass the stretch of a bond to one of its atoms is too low, by up to about half where that atom is much the lighter. Reactants and products are each at their lowest found, and apart, from runs that aren't among those timed here. Atoms count as bonded within 1.22 times the sum of their covalent radii plus 0.1 Å, and hollows of different stacking aren't told apart.", "search": "The learned potential PET-MAD began 18 scans and 40 guesses with the bonds half made, and refined the lowest, which it also tried at 24 other places. Another learned potential climbed from 32 copies of the lowest tops. DFT tried 2 of the lowest paths, and a lower one may exist. Moves between sites and conformers are taken to be faster than the step. One calculator jumped between all these structures, which is the likely cause of any warning on its trajectory's energy.", "known_errors": ["Against 15 barriers of small molecules on Ru, Rh, Ir and NiAl, derived from measurements (three are those of functionals that match molecular beams, one of them RPBE), the mean absolute error was 0.41 eV (46% of the mean size) in rev-vdW-DF2, 0.50 (55%) in r²SCAN+rVV10, 0.35 (39%) in optB88-vdW and 0.16 (18%) in RPBE. On average rev-vdW-DF2 put the 7 from the gas 0.56 eV (77%) too low, the 5 splittings on the surface 0.29 eV (31%) too low and the 3 recombinations 0.28 eV (22%) too high. In rev-vdW-DF2, 29 differences between them of over 0.2 eV (0.87 on average) were 58% off, and 86% had the right sign. So rev-vdW-DF2 missed our pass mark (0.2 eV and 25%, with differences under 50% off and 85% right in sign). RPBE met it. Trends between faces are barely tested. No measured case had a halogen, a precursor or a large ligand, or was on Mo or a silicide.", "A random 162 steps were searched again on PET-MAD alone, about three times as hard and from another seed. In rev-vdW-DF2 its top was over 0.1 eV lower (about 14% of a typical barrier) in 24, and that much higher in 11. Only 10 of the lower ones were converged saddles that lead to the products, and those were at most 0.5 eV lower.", "As a test of the program alone, VASP made r²SCAN+rVV10 single points on the same structures for 1099 steps of smaller fragments without spin. Its barriers differed from our DFT code's by a mean 0.004 eV (0.6% of their mean size), and by at most 0.03."], "outcome": "The top is a saddle that was converged on DFT's forces, with a negative curvature along its mode. DFT relaxations from its two sides gave the structures before and after it. Those could stop at 0.05 eV/Å, so either may be a shelf and no true minimum.", "top_above_the_reactants_eV": {"rev-vdW-DF2": 0.93, "r²SCAN+rVV10": 1.01, "optB88-vdW": 0.96, "RPBE": 1.02, "range": "0.09 eV, 9% of their mean size (0.08 eV without RPBE)"}, "reaction_energy_eV": {"rev-vdW-DF2": -0.12, "r²SCAN+rVV10": -0.08, "optB88-vdW": -0.1, "RPBE": 0.06, "range": "0.18 eV, of values near zero (0.04 eV without RPBE)", "signs": "differ, but only by RPBE's"}, "rates": {"about": "By transition-state theory, at kT/h over the highest in free energy of the top and the two sides, with no tunnelling, diffusion or count of equivalent paths. Where two fragments meet, a constant is per site, and is to be multiplied by both coverages. The adsorbate's atoms vibrate harmonically on a rigid slab, with imaginary modes and those under 50 cm⁻¹ raised to that, which understates the entropy of what is loosely bound.", "°C": [200, 300, 400], "forward": {"rev-vdW-DF2_zero_point_change_to_the_top_eV": -0.22, "rev-vdW-DF2_prefactor_over_the_top_at_300_°C_per_s": "3.3e+12", "log10_rate_constant_per_s": {"rev-vdW-DF2": [4.8, 6.2, 7.2], "r²SCAN+rVV10": [4.0, 5.6, 6.6], "optB88-vdW": [4.5, 6.0, 7.0], "RPBE": [3.9, 5.5, 6.6], "range": [0.9, 0.7, 0.6], "range_without_RPBE": [0.8, 0.6, 0.6]}}, "backward": {"rev-vdW-DF2_zero_point_change_to_the_top_eV": -0.06, "rev-vdW-DF2_prefactor_over_the_top_at_300_°C_per_s": "1.5e+13", "log10_rate_constant_per_s": {"rev-vdW-DF2": [2.6, 4.5, 5.8], "r²SCAN+rVV10": [2.2, 4.2, 5.6], "optB88-vdW": [2.4, 4.4, 5.7], "RPBE": [3.5, 5.3, 6.5], "range": [1.3, 1.1, 0.9], "range_without_RPBE": [0.4, 0.3, 0.2]}}}, "in_rev-vdW-DF2": {"apart": {"CH2NH2*": "C to 1 Si; N to 1 Ti", "CH2NH*": "C to 1 Si; N to 1 Si and 1 Ti", "H*": "H to 2 Ti"}, "along_the_path": {"before": {"eV_against_the_top_on_the_structures_mesh": -0.92, "parting_N4–H5_Å": 1.03, "bonded": "C to 1 Si; N to 1 Ti"}, "top": {"eV_against_the_top_on_the_structures_mesh": 0.0, "parting_N4–H5_Å": 1.55, "bonded": "C to 1 Si; N to 1 Ti; H to 1 Si and 1 Ti"}, "after": {"eV_against_the_top_on_the_structures_mesh": -0.19, "parting_N4–H5_Å": 2.21, "bonded": "C to 1 Si; N to 1 Ti; H to 1 Si and 1 Ti"}}, "at_the_top": {"bonds_to_the_slab_Å": {"C1–Si(s)": [1.96], "N4–Ti(s)": [2.02], "H5–Si(s)": [1.74], "H5–Ti(s)": [1.9]}, "own_bonds_Å": {"C1–H2": 1.1, "C1–H3": 1.11, "C1–N4": 1.46, "N4–H6": 1.03}, "bader_charge_e": -1.14, "bader_charges_e": {"C1": -0.27, "H2": 0.03, "H3": 0.01, "N4": -1.07, "H5": -0.21, "H6": 0.36}, "work_function_eV": {"clean": 4.38, "with_it": 4.04}, "d_band_centre_of_the_bonded_atoms_when_clean_eV": 0.95, "largest_move_of_a_slab_atom_Å": 0.17, "wavenumbers_cm-1": "744i 157 207 320 447 506 609 711 840 995 1069 1117 1223 1245 1394 2892 2947 3367", "structure_Å": "C1 0.00 0.00 1.88; H2 0.05 0.94 2.46; H3 -0.78 -0.65 2.32; N4 1.31 -0.63 1.82; H5 0.91 -1.77 0.85; H6 1.57 -1.15 2.67; Si(s) -0.43 0.53 0.04; Ti(s) 2.24 -0.67 0.02; Si(s) 0.70 -2.67 -0.62"}}, "run_times": ["a search for a fragment's poses with the learned potential PET-MAD (78 atoms): 140 s on 16 vCPUs (Intel Xeon).", "a search for a step's saddles with the learned potential PET-MAD (78 atoms): 667 s on 16 vCPUs (AMD EPYC).", "rev-vdW-DF2 search for a saddle and its ends in our DFT code, with the learned potential PET-MAD choosing the steps (78 atoms): 680 s on 16 vCPUs (Intel Xeon).", "rev-vdW-DF2 relaxation of a slab in our DFT code (72 atoms): 31 s on 16 vCPUs (AMD EPYC).", "rev-vdW-DF2 single point on a slab in our DFT code, with a search for lower electronic states, 3 runs (72 to 78 atoms): 17 to 372 s each on 16 vCPUs (AMD EPYC, Intel Xeon).", "r²SCAN+rVV10 single point on a slab in our DFT code, with a search for lower electronic states, 2 runs (72 to 78 atoms): 83 to 97 s each on 16 vCPUs (AMD EPYC).", "optB88-vdW single point on a slab in our DFT code, with a search for lower electronic states, 2 runs (72 to 78 atoms): 39 to 41 s each on 16 vCPUs (AMD EPYC, Intel Xeon).", "RPBE single point on a slab in our DFT code, with a search for lower electronic states, 2 runs (72 to 78 atoms): 24 to 38 s each on 16 vCPUs (AMD EPYC, Intel Xeon).", "searches for saddles and their ends with a learned potential, and not DFT (78 atoms): 26 s on one shared H100.", "rev-vdW-DF2 force constants of an adsorbate by finite differences in our DFT code (78 atoms): 899 s on 16 vCPUs (AMD EPYC)."]}